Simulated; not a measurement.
{"formula": "Sr7Ir4O19", "space_group": "P-1", "property": "Mössbauer parameters", "of": {"nucleus": "193Ir"}, "method": {"name": "r²SCAN", "program": "dft", "known_error": "These runs use the DFT code's usual PAW data, as the ground state did."}, "notes": ["The hyperfine field rests on the calculated magnetic order, leaves out its orbital and dipolar parts, which can be as large, and isn't given as a value. It has hardly been tested at this nucleus, and may be several times off.", "Spin–orbit coupling is left out, which can move the gradients at and beside Ir. In our tests it moved some heavy elements' by next to nothing, and Bi's in Bi₂Se₃ by over half.", "The gradients are those of the magnetic state, whose order, uneven filling of the orbitals or slight distortion can give a site a gradient or an asymmetry that the structure's symmetry forbids.", "The gradient at Ir depends on how its open d shell is filled, which spin–orbit coupling, left out here, can change. In our tests on four salts of Fe with nearly degenerate d orbitals, the splittings were mostly 1.6 to 3 times too large.", "The remaining notes are on the crystal's structure and ground state.", "With spin–orbit coupling a gap in r²SCAN is usually too narrow, so it needn't be nearer the real one than the gap without.", "The magnetic orders were compared without spin–orbit coupling, which is strong on Ir, and can change which is lowest.", "r²SCAN can choose the wrong magnetic order, or give one to a crystal that really has none."], "caution": "The crystal's structure or ground state is in some doubt; see the notes after the results.", "values": {"sites": {"Ir1": {"isomer_shift_mm_per_s": 0.86, "quadrupole_splitting_mm_per_s": -2.75, "Vzz_1e21_V_per_m2": -17.4, "asymmetry": 0.41, "Vzz_axis": "towards a neighbouring O", "contact_hyperfine_field_T": null}, "Ir2": {"isomer_shift_mm_per_s": 0.74, "quadrupole_splitting_mm_per_s": 1.38, "Vzz_1e21_V_per_m2": 8.7, "asymmetry": 0.43, "Vzz_axis": "towards a neighbouring O", "contact_hyperfine_field_T": null}}, "mean_isomer_shift_mm_per_s": 0.8}, "structure": {"cell": {"a": 5.528, "b": 7.363, "c": 10.489, "alpha": 97.71, "beta": 90.8, "gamma": 111.53}, "sites": [["Sr", "1a", 0, 0, 0], ["Sr", "2i", 0.087, 0.1628, 0.6634], ["Sr", "2i", 0.2887, 0.5845, 0.9095], ["Sr", "2i", 0.3593, 0.7116, 0.5433], ["Ir", "2i", 0.1695, 0.3376, 0.2801], ["Ir", "2i", 0.4698, 0.9328, 0.179], ["O", "1d", 0.5, 0, 0], ["O", "2i", 0.0072, 0.4964, 0.663], ["O", "2i", 0.1179, 0.2138, 0.4369], ["O", "2i", 0.1248, 0.7696, 0.1323], ["O", "2i", 0.1607, 0.8851, 0.7872], ["O", "2i", 0.1849, 0.397, 0.1108], ["O", "2i", 0.3755, 0.1695, 0.2162], ["O", "2i", 0.3975, 0.2619, 0.8739], ["O", "2i", 0.4524, 0.9084, 0.3546], ["O", "2i", 0.4909, 0.5245, 0.3465]], "relaxed_in": "r²SCAN", "starting_structure": "a guess, made by putting other elements into another crystal's structure, and relaxing or resizing it with learned potentials"}, "ground_state": {"method": "r²SCAN", "program": "dft", "energy_above_hull_meV_per_atom": 0, "magnetic_order": "antiferromagnetic"}, "notes_on_the_results": {"notes": ["The parameters are for atoms at rest. Velocities are for the γ ray of 73 keV. The splitting has the sign of eQVzz, for the ground level's tabulated quadrupole moment Q of +751 mb (Stone, IAEA, INDC(NDS)-0833, 2021). A site's number counts its element's sites in the structure's order.", "At Ir1 the calculation gives a contact hyperfine field of size 86.7 T.", "At Ir2 the calculation gives a contact hyperfine field of size 82.8 T.", "By Löwdin's projections in the DFT code, Ir1's d orbitals hold 6.58 electrons, and dxy + dx²−y² − (dxz + dyz)/2 − dz² is −0.03, with z along the axis of Vzz; Ir2's d orbitals hold 6.60 electrons, and dxy + dx²−y² − (dxz + dyz)/2 − dz² is +0.04, with z along the axis of Vzz. These counts move charge from anions to cations, so they compare only between sites with like neighbours, and to about 0.03 electron. A positive imbalance makes Vzz more positive, but uneven p orbitals, which aren't counted, often outweigh it.", "The isomer shift is against Ir metal, from the density at the nucleus by a straight line that is fitted to the measured shifts of 7 sites. So few sites make the known error itself unsure, and five of them are complex ions, which we calculated in salts of our own choice.", "The remaining notes are on the crystal's structure and ground state.", "The crystal's relaxation began in space group C2/m with 30 atoms in the primitive cell, and didn't keep that symmetry.", "The ground state's band edges weren't searched for again with spin–orbit coupling, so its gap with that may be too wide.", "Without a U, the gap in r²SCAN of a compound with moments on an open d shell can be several times too narrow."]}, "run_times": {"this_property": ["r²SCAN single point with electric field gradients (60 atoms, 60 k-points, spin-polarised): 3.0 min on 16 vCPUs (Intel Xeon).", "r²SCAN single point (60 atoms, 60 k-points, spin-polarised): 2.1 min on 16 vCPUs (AMD EPYC).", "Together these used 81 vCPU-minutes."]}}